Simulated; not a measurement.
{"formula": "KPa(PO4)2", "space_group": "P-3", "property": "effective masses", "method": {"name": "r²SCAN without spin–orbit coupling or phonons, as the bare bands' conductivity masses, averaged over each edge's carriers at 300 K", "program": "The DFT code and BoltzTraP2 26.3.1"}, "notes": ["A carrier's mass is the harmonic mean over directions.", "The distance to the next band is the least at one k-point, among the states within 0.1 eV of the edge.", "Values are capped at 50 mₑ. A heavier mass is only rough, and the interpolation's noise can make it far too light.", "In reality an actinide's 5f bands are much changed by spin–orbit coupling and by correlation, which are left out, so the figures for any edge that is made of them are only a rough guide.", "The remaining notes are on the crystal's structure and ground state.", "Few compounds of Pa have been made, so a missing competing phase is likelier than usual.", "Where empty 5f levels set the gap, that in r²SCAN can be far narrower than a hybrid functional's, and we haven't tested it against measurement.", "With spin–orbit coupling a gap in r²SCAN is usually too narrow, so it needn't be nearer the real one than the gap without."], "caution": "Some of these results are doubtful; see the notes after them.", "structure": {"cell": {"a": 5.214, "c": 8.404}, "sites": [["K", "1a", 0, 0, 0], ["Pa", "1b", 0, 0, 0.5], ["P", "2d", "1/3", "2/3", 0.2691], ["O", "2d", "1/3", "2/3", 0.0935], ["O", "6g", 0.0922, 0.3665, 0.3435]], "relaxed_in": "r²SCAN", "starting_structure": "a calculated one from the Alexandria database"}, "values": {"electron_mass_mₑ": "over 50", "electron_masses_by_direction_mₑ": {"in the ab plane": "over 50", "along c": "over 50"}, "electron_density_of_states_mass_mₑ": "over 50", "conduction_bottom_at": "L", "distance_to_the_next_conduction_band_eV": 0.37, "hole_mass_mₑ": 4.0, "hole_masses_by_direction_mₑ": {"in the ab plane": 4.3, "along c": 3.5}, "hole_density_of_states_mass_mₑ": 7.9, "effective_density_of_valence_states_at_300_K_per_cm3": 5.6e+20, "valence_top_at": "Γ", "distance_to_the_next_valence_band_eV": 0.0}, "ground_state": {"method": "r²SCAN", "program": "dft", "energy_above_hull_meV_per_atom": 13, "magnetic_order": "none"}, "notes_on_the_results": {"notes": ["The conduction band comes within 0.02 eV of its bottom at Γ too.", "Electrons, whose edge lies at L: 14000 mₑ in the ab plane and 3500 along c, with a harmonic mean of 6900. Their band comes within 0.02 eV of that edge at Γ, where the gap counts as direct. Their density-of-states mass, with all bands and valleys, is 51 mₑ. At the edge's own wavevector, the next band lies 0.37 eV higher. Among the states within 0.1 eV of the edge, that vertical distance is no smaller.", "Two bands meet at the valence top, to within 5 meV."], "on_the_method": {"known_error": "We have no test on bands as narrow as its electrons' and holes', whose masses depend strongly on the functional, and whose real carriers often hop as small polarons."}}, "run_times": {"this_property": ["r²SCAN single point with band energies, 2 runs (12 atoms, 48 k-points): 7 s (bands at 1 k-point) and 9 s (bands at 52 k-points) on 4 vCPUs (Intel Xeon).", "r²SCAN single point with band energies, 4 runs (12 atoms, 48 k-points): from 11 s (bands at 299 k-points) to 23 s (bands at 320 k-points) on 16 vCPUs, summing to 67 s.", "BoltzTraP2, band interpolation and Boltzmann transport (12 atoms, 8 bands, 511 irreducible k-points): 8 s on 4 vCPUs (Intel Xeon).", "Together these used 19 vCPU-minutes."]}}